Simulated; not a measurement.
{"formula": "C10H10N4O3", "space_group": "C2", "property": "Bader charges", "method": {"name": "r²SCAN+rVV10, with Bader's analysis of the density", "program": "our DFT code", "known_error": "In our tests on over 100 crystals, our DFT code's and VASP's mean charges of an element differed by 0.01 e in the median, and by about 0.3 e at most, in perchlorates, where our DFT code's match a calculation with all the electrons."}, "notes": ["Sites are numbered by element in the order of the structure's list, and are given only where an element's atoms differ by 0.05 e or more.", "A Bader charge is not an oxidation state: in a salt it's usually smaller, and in an alloy it also counts how the atoms share the space.", "Our own script averages the atoms' charges, and gives any maximum of the density on a bond between two like atoms of a non-metal or metalloid to those atoms.", "The remaining notes are on the crystal's structure and ground state.", "In a crystal of molecules, the gap in r²SCAN+rVV10 was typically 35 to 45% narrower than by G₀W₀ in our tests."], "values": {"mean_charges_e": {"C": 0.47, "H": 0.24, "O": -1.23, "N": -0.85}, "charges_of_unlike_sites_e": {"C1": 0.65, "C2": 0.01, "C3": 0.02, "C4": -0.04, "C5": 1.09, "C6": 0.57, "C7": 1.92, "C8": -0.02, "C9": 0.55, "C10": -0.03, "H1": 0.06, "H2": 0.13, "H3": 0.07, "H4": 0.63, "H5": 0.03, "H6": 0.06, "H7": 0.09, "H8": 0.64, "H9": 0.54, "H10": 0.1, "O1": -1.21, "O2": -1.26, "O3": -1.21, "N1": -0.83, "N2": -0.9, "N3": -0.77, "N4": -0.9}, "mean_basin_volumes_Å3": {"C": 8.6, "H": 4.9, "O": 16.9, "N": 13.2}}, "structure": {"cell": {"a": 13.729, "b": 6.226, "c": 11.284, "beta": 90.28}, "sites": [["C", "4c", 0.0023, 0, 0.182], ["C", "4c", 0.0645, 0.547, 0.6207], ["C", "4c", 0.0764, 0.8548, 0.2236], ["C", "4c", 0.0963, 0.6695, 0.1566], ["C", "4c", 0.1101, 0.4929, 0.7351], ["C", "4c", 0.1274, 0.889, 0.3304], ["C", "4c", 0.1467, 0.3013, 0.8989], ["C", "4c", 0.1645, 0.5222, 0.195], ["C", "4c", 0.1973, 0.7394, 0.3682], ["C", "4c", 0.2155, 0.5579, 0.3005], ["H", "4c", -0.0146, 0.5386, 0.6271], ["H", "4c", 0.0343, 0.965, 0.9013], ["H", "4c", 0.0861, 0.7083, 0.5944], ["H", "4c", 0.06, 0.1484, 0.3608], ["H", "4c", 0.0565, 0.6444, 0.0745], ["H", "4c", 0.0884, 0.4344, 0.5526], ["H", "4c", 0.1792, 0.3782, 0.1445], ["H", "4c", 0.2161, 0.1669, 0.5012], ["H", "4c", 0.251, 0.5405, 0.9473], ["H", "4c", 0.2307, 0.9422, 0.6701], ["O", "4c", 0.1111, 0.0609, 0.4008], ["O", "4c", 0.1483, 0.1604, 0.976], ["O", "4c", 0.2435, 0.786, 0.4714], ["N", "4c", 0.0197, 0.1675, 0.7558], ["N", "4c", 0.0883, 0.3077, 0.7965], ["N", "4c", 0.1761, 0.6037, 0.7908], ["N", "4c", 0.1977, 0.4863, 0.8908]], "relaxed_in": "r²SCAN+rVV10", "starting_structure": "a measured one from the Crystallography Open Database"}, "ground_state": {"method": "r²SCAN+rVV10", "program": "our DFT code", "energy_above_hull_meV_per_atom": 257, "magnetic_order": "none"}, "notes_on_the_results": {"notes": ["The remaining notes are on the crystal's structure and ground state.", "Its volume ends 7% smaller than in the measured structure from which it began. The calculation leaves out thermal and zero-point expansion."]}, "run_times": {"this_property": ["Our DFT code, r²SCAN+rVV10 single point with Bader charges (54 atoms, 96 k-points): 50 s on 16 vCPUs (AMD EPYC)."]}}